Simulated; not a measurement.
{"formula": "BaIr2O6", "space_group": "R3", "property": "orbital make-up of the electronic states", "method": {"name": "r²SCAN, with Löwdin's projections of the states", "program": "Our DFT code (and our DFT code for the ground state's spin–orbit coupling)", "known_error": "In our tests on 61 crystals, our DFT code and VASP agreed within 0.05 eV on a centre and 1 point on a share nine times in ten, but another choice of orbitals often changes a share by 10 to 60% of itself, and typically moves a centre by 0.1 eV, or by 0.3 for an early metal's d and 0.7 for a metal's p."}, "notes": ["Our DFT code projects the states on free atoms' orbitals, made orthogonal by Löwdin's method, and our own script averages over energy, so counts and shares are approximate.", "A shell's centre is the mean energy of the middle 80% of its filled states, over all its element's atoms, and its marks are the means around their 10% and 90% points. Its count includes its share of the bonds, so a formally empty shell has one too.", "What a shell has below the lowest energy that is counted, as in the 2s bands of N, O and F, is left out, so its count can be short.", "Energies are from the Fermi level, and states are counted down to −12 eV, or −17 for Ba 5p. A shell may have gaps between its marks, so its centre is a mean and needn't be a level. Weight in a distant band can pull a mark far out, and the centre too.", "Densities of states are of both spins, and are converged to about 5%, except beside narrow peaks and in dips. Those at the Fermi level are averaged over about 0.1 eV, so beside a steep edge they take in its tail.", "The rest of the states lies in shells that aren't named, such as most elements' outer s, or in no orbital, as between the atoms. Most metals' empty p shells aren't projected on, so their neighbours' counts and shares take in part of that weight.", "The empty d shell of Ba is projected on for the shares, and not for the counts.", "The d shell of Ba is wide enough to take in part of the neighbours' states, so its weight at the Fermi level can be too high.", "These states are calculated without spin–orbit coupling, which would split Ba 5p and Ir 5d.", "The remaining notes are on the crystal's structure and ground state.", "Without a U, r²SCAN can turn an insulating oxide or halide with moments into a metal.", "The magnetic orders were compared without spin–orbit coupling, which is strong on Ir, and can change which is lowest.", "r²SCAN can give a metal moments that are too large, or that the real one lacks, and can choose the wrong order."], "caution": "The crystal's structure or ground state is in some doubt; see the notes after the results.", "values": {"filled_shells": {"Ba 5p": {"electrons_per_atom": 5.9, "centre_eV": -12.11, "lower_mark_eV": -12.3, "upper_mark_eV": -10.7}, "Ir 5d": {"electrons_per_atom": 6.4, "centre_eV": -4.36, "lower_mark_eV": -7.7, "upper_mark_eV": -0.6}, "O 2p": {"electrons_per_atom": 4.9, "centre_eV": -4.2, "lower_mark_eV": -7.4, "upper_mark_eV": -1.4}}, "states_at_the_fermi_level_per_eV_per_atom": null, "mean_states_per_eV_per_atom_in_ranges_from_the_fermi_level": {"−1.5 to 0 eV": 0.57, "−0.3 to 0 eV": 0.25, "0 to 0.3 eV": 0.62, "0 to 1.5 eV": 0.29}, "shares_at_the_fermi_level_percent": {"Ir 5d": 51, "O 2p": 45, "Ba 5d": 2, "the rest": 3}, "states_at_the_fermi_level_per_eV_per_atom_of_its_element": null}, "structure": {"cell": {"a": 13.362, "c": 8.107}, "sites": [["Ba", "9b", 0.089, 0.5469, 0], ["Ir", "9b", 0.0569, 0.6059, 0.5564], ["Ir", "9b", 0.1168, 0.389, 0.6781], ["O", "9b", 0.0018, 0.6401, 0.7638], ["O", "9b", 0.0065, 0.3491, 0.1586], ["O", "9b", 0.0783, 0.2079, 0.0207], ["O", "9b", 0.0876, 0.5448, 0.3555], ["O", "9b", 0.1973, 0.7504, 0.5379], ["O", "9b", 0.2116, 0.7871, 0.8811]], "relaxed_in": "r²SCAN", "starting_structure": "a calculated one from the Materials Project"}, "ground_state": {"method": "r²SCAN", "program": "Our DFT code, and our DFT code for spin–orbit coupling, in r²SCAN's locally collinear form", "energy_above_hull_meV_per_atom": 44, "magnetic_order": "antiferromagnetic"}, "notes_on_the_results": {"notes": ["No value is given for the states at the Fermi level, since the states vary too steeply with energy there for an average to describe them.", "Within 1.5 eV of the Fermi level the density of states, per eV and atom and averaged over about 0.1 eV, is highest (0.92) at −0.75 eV. It stays above half of that from −1.08 to −0.38 eV. Within 1.5 eV of the Fermi level it is lowest (0.000) at the upper end of that range.", "The remaining notes are on the crystal's structure and ground state.", "Another structure of this formula, one from OQMD in space group P-31m, lies 23 meV per atom below the crystal.", "By the formula's charges, its Ir has four 5d electrons, and in an octahedron spin–orbit coupling usually leaves such an ion with no moment (J = 0). So the real crystal may well have no moments on Ir, and no order of them. In our tests K₂OsBr₆ and Ba₂YIrO₆ kept their moments even with the coupling, though both are really non-magnetic (Warzanowski et al., doi:10.1103/PhysRevB.108.125120, 2023; and Hammerath et al., arXiv:1707.06027, 2017).", "Spin–orbit coupling takes the ground state's largest spin moment from 0.46 to 0.32 μB.", "The run with the coupling was started afresh, and also from larger moments. The starts ended within 0.1 meV per atom of each other, and the first is given. With the coupling, single spins ended up to 70° from their starting order and axis, so its changes include that.", "With spin–orbit coupling, Ir's spin density can point many ways within each atom, and r²SCAN has no unique form for that. The run with it takes the locally collinear form, which follows the spin's direction at each point. The gap and Ir's spin can depend strongly on that choice, and on the code. The projected form, which is our DFT code's default and takes only the spin along one axis, tends to give narrower gaps, and the multicollinear form wider ones. None is known to be the most accurate."]}, "run_times": {"this_property": ["Our DFT code, r²SCAN single point with density of states, 2 runs (54 atoms, 4×4×4 k-mesh, 7×7×7 k-mesh for the density of states, spin-polarised): 10 to 11 min each on 16 vCPUs (AMD EPYC).", "Of these, the runs added for the analysis of the shells (methods run: r²SCAN) used 3.0 vCPU-hours.", "Of these, the runs added for the analysis of the Fermi level (methods run: r²SCAN) used 2.8 vCPU-hours.", "A calculation may also rest on runs that weren't added for it."]}}